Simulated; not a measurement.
{"material": "amorphous SiO₂/largely crystalline HfO₂ with an oxide layer of 75% Be and 25% Ta", "family": "dipole layers between amorphous silica and largely crystalline hafnia", "design": {"dopant": "Be", "codopant": "Ta", "share": 25}, "added_cations_1e14_per_cm2": {"Be": 5.44, "Ta": 1.81}, "method": "Learned potentials made this structure. NEP89 quenched the two films, and PET-MAD relaxed them, and then, with every mass set to 25 u, melted the middle of the stack at 5000 K, held it at 3200 K for 4.5 ps, cooled it to 1400 K in 9 ps and then to 100 K, and relaxed it. r²SCAN at 500 eV (PAW, Γ point, dipole correction) then relaxed it for up to 12 steps, towards 0.12 eV/Å. Atoms tagged 0 stayed where the potentials put them, and those tagged 2 moved as one body. The undoped stacks' and crystalline oxides' values were calculated beforehand in the DFT code, with the same PAW files. A threshold shift is the vacuum step of a blank, which is the same stack with a layer of HfO₂, less this stack's.", "check_against_measurements": "This method missed its check: for six elements, differences between mean shifts were 0.32 V off, where 0.25 was allowed and predicting no change gives 0.44. That supports a large change's direction, and not its size. The other quantities are unchecked. No measured shift was compared for Be.", "limits": "There is no silicon channel, gate metal or fixed charge, and the layer was put at the interface by hand. The potentials have no explicit long-range electrostatics. PET-MAD's energies favour large dipoles more than r²SCAN's do, so it probably exaggerates differences between layers. The slab's free faces can set its gap. The melt's height is fixed by an assumed volume for each oxide, which the added thickness mostly repeats.", "note": "This is one small glass. Its step scatters from glass to glass by 0.6 to 1.2 V, depending on the layer, so only the mean of many is a prediction. A state's shares are as the DFT code divides it among the atoms, and another division would give other shares.", "zero_of_the_shifts": "The blank only adds HfO₂ to HfO₂, which should shift nothing, yet its vacuum step lies 0.26 ± 0.05 V from that of the stack with no layer, for an unknown cause. So the zero of these shifts is unsure by about that much, and those from the blank were mostly more negative than the measured ones.", "threshold_shift_of_all_cells_V": {"mean": 0.172, "standard_error": 0.075, "cells": 128, "mean_from_the_stack_with_no_layer": 0.437}, "r2SCAN": {"vacuum_step_hafnia_less_silica_eV": -2.179, "slab_gap_eV": 3.959, "highest_filled_state_shares": {"O": 0.94, "Si": 0.04, "Hf": 0.0, "Be": 0.02, "Ta": 0.0}, "lowest_empty_state_shares": {"O": 0.39, "Si": 0.0, "Hf": 0.5, "Be": 0.0, "Ta": 0.11}, "threshold_shift_V": 0.591, "largest_force_left_eV_per_angstrom": 0.076, "dopants": {"Be": {"effective_coordination_number": 3.15, "oxygen_bond_angstrom": 1.572, "share_of_its_oxygens_on_Si": 0.5, "share_of_its_oxygens_on_Hf": 0.38}, "Ta": {"effective_coordination_number": 4.46, "oxygen_bond_angstrom": 1.921, "share_of_its_oxygens_on_Si": 0.0, "share_of_its_oxygens_on_Hf": 0.5}}, "Si_O_Si_bridges": 44, "oxygens_on_one_Si": 8, "O_O_bonds": 0}, "structure_from_the_learned_potentials": {"cell_angstrom": [10.5, 10.5, 28.0], "elements": "O Si O O Si O O O O O O O Si Si O O Si Si O O Si O O O O O O Si Si O Si Si O Si Si Si O Si O O O Si Si O O O O O Si Si O O Si Si O O O O O O Si O O O O Si O O O O Si O O O O Hf O O Hf O O O O O O O Hf O O O O O O Hf O O O O Hf O O O Hf Hf O O Hf Hf O O O O O O O O Hf O Hf O Hf Hf O Hf O Hf O Hf O Hf Hf O Hf O O Hf O Hf Hf O O Hf O Hf O Be O Ta Be Ta O O O O O Be O O Be Be O O Be", "tags": "1110101000100111000001001001111110110001010111110001001000010100101100101222221122111122212121221122121111222111111212221222212121112121222112111111111111111111111", "positions_angstrom": [[4.23, 5.742, 10.239], [1.6, 8.311, 11.812], [10.343, 2.218, 10.822], [10.174, 3.996, 5.247], [5.898, 2.64, 11.205], [6.128, 1.006, 5.725], [5.923, 1.241, 10.371], [4.032, 7.667, 8.348], [0.287, 7.834, 7.563], [8.171, 8.088, 7.912], [5.334, 2.61, 12.653], [9.475, 1.37, 5.638], [5.433, 10.312, 6.619], [3.706, 4.297, 9.616], [9.626, 8.778, 9.922], [8.76, 0.339, 11.581], [9.619, 8.668, 8.312], [2.504, 10.096, 6.881], [2.319, 4.42, 5.625], [2.261, 8.677, 6.078], [0.765, 8.012, 6.018], [6.745, 6.826, 9.947], [1.303, 0.606, 6.508], [10.314, 9.224, 5.408], [8.94, 8.334, 12.426], [5.412, 8.695, 6.302], [7.575, 3.194, 5.549], [5.604, 6.293, 10.993], [4.452, 8.993, 11.956], [5.008, 3.452, 10.103], [9.612, 6.862, 12.711], [8.785, 1.762, 10.76], [10.358, 4.444, 9.824], [4.936, 7.294, 7.044], [8.912, 5.022, 14.805], [0.779, 3.611, 10.868], [6.409, 2.52, 7.851], [6.594, 1.3, 8.912], [6.242, 6.45, 7.491], [2.321, 3.683, 10.247], [8.523, 5.543, 8.471], [9.566, 9.444, 11.418], [10.264, 0.127, 6.292], [8.187, 1.388, 9.299], [0.875, 4.025, 12.394], [2.932, 8.74, 12.714], [7.782, 4.416, 13.816], [5.199, 10.171, 12.672], [9.132, 2.937, 5.955], [0.816, 5.0, 5.879], [6.099, 10.469, 8.102], [0.732, 7.083, 12.418], [6.217, 2.586, 6.226], [9.75, 4.507, 8.344], [5.164, 4.403, 14.535], [9.269, 3.171, 7.559], [0.504, 5.069, 7.477], [4.152, 6.164, 6.168], [0.719, 6.55, 5.315], [4.2, 9.388, 10.404], [3.755, 4.588, 6.398], [8.96, 5.68, 11.884], [2.544, 9.824, 8.473], [3.454, 4.271, 7.962], [0.643, 9.626, 11.806], [7.463, 6.754, 8.484], [6.299, 5.205, 12.01], [7.658, 2.956, 11.328], [3.888, 0.28, 6.478], [4.923, 3.544, 5.9], [3.224, 8.656, 9.357], [9.679, 10.195, 7.755], [2.564, 0.298, 14.851], [2.646, 2.318, 20.733], [10.42, 2.309, 20.928], [4.05, 7.559, 21.223], [2.678, 0.561, 22.684], [7.93, 0.561, 22.684], [10.362, 3.849, 17.001], [3.794, 7.284, 14.801], [10.414, 5.806, 20.932], [7.924, 4.06, 22.699], [1.275, 7.936, 15.317], [6.665, 4.472, 18.557], [3.432, 1.844, 16.814], [3.634, 9.277, 17.013], [9.297, 4.056, 21.224], [2.674, 4.058, 22.694], [0.24, 0.554, 22.743], [1.281, 7.821, 18.511], [2.638, 5.804, 20.736], [6.613, 7.179, 18.84], [7.888, 5.804, 20.738], [8.188, 5.914, 18.307], [7.897, 2.32, 20.738], [10.421, 9.304, 20.924], [6.39, 9.518, 17.344], [3.747, 7.285, 19.125], [1.388, 2.309, 22.316], [7.927, 7.557, 22.689], [1.34, 3.882, 18.485], [5.486, 7.564, 22.753], [6.344, 7.823, 15.778], [10.286, 0.704, 17.586], [3.179, 5.55, 17.165], [9.191, 4.164, 18.981], [4.05, 4.06, 21.223], [6.639, 2.312, 22.32], [5.167, 9.308, 20.931], [5.462, 1.46, 14.945], [2.34, 4.708, 14.613], [9.451, 6.502, 14.334], [0.947, 2.081, 16.474], [3.918, 4.101, 19.136], [3.868, 0.552, 19.07], [0.236, 7.557, 22.748], [5.091, 5.841, 18.518], [5.49, 0.56, 22.746], [9.302, 7.555, 21.22], [5.483, 4.06, 22.752], [7.852, 9.048, 18.554], [4.056, 0.562, 21.219], [2.675, 7.557, 22.691], [6.634, 5.809, 22.323], [5.171, 2.313, 20.93], [7.648, 2.627, 18.657], [5.164, 5.812, 20.937], [2.437, 9.551, 18.636], [2.645, 9.307, 20.735], [1.948, 5.903, 18.692], [10.481, 7.928, 16.862], [8.812, 0.543, 19.096], [1.387, 9.304, 22.316], [1.199, 9.779, 16.932], [7.897, 9.307, 20.736], [2.734, 2.391, 18.631], [0.233, 4.056, 22.75], [9.307, 0.556, 21.218], [6.637, 9.309, 22.318], [1.293, 0.796, 18.938], [5.46, 6.256, 16.604], [1.383, 5.804, 22.32], [9.216, 7.558, 19.094], [5.082, 0.517, 16.754], [8.174, 7.459, 16.782], [5.332, 0.148, 14.065], [0.217, 5.904, 17.382], [3.814, 5.515, 15.332], [5.356, 2.815, 14.13], [2.828, 9.007, 15.286], [9.245, 9.574, 17.082], [6.184, 1.72, 17.836], [6.613, 6.758, 14.256], [5.136, 7.528, 11.926], [2.113, 7.924, 10.306], [2.244, 1.43, 15.888], [8.523, 4.884, 16.4], [5.142, 9.493, 15.127], [6.384, 5.319, 13.696], [7.863, 4.641, 12.149], [10.315, 4.126, 14.894], [9.029, 2.298, 17.196], [1.044, 4.285, 13.847]]}, "structure_after_r2SCAN": {"cell_angstrom": [10.5, 10.5, 28.0], "elements": "O Si O O Si O O O O O O O Si Si O O Si Si O O Si O O O O O O Si Si O Si Si O Si Si Si O Si O O O Si Si O O O O O Si Si O O Si Si O O O O O O Si O O O O Si O O O O Si O O O O Hf O O Hf O O O O O O O Hf O O O O O O Hf O O O O Hf O O O Hf Hf O O Hf Hf O O O O O O O O Hf O Hf O Hf Hf O Hf O Hf O Hf O Hf Hf O Hf O O Hf O Hf Hf O O Hf O Hf O Be O Ta Be Ta O O O O O Be O O Be Be O O Be", "tags": "1110101000100111000001001001111110110001010111110001001000010100101100101222221122111122212121221122121111222111111212221222212121112121222112111111111111111111111", "positions_angstrom": [[4.228, 5.688, 10.219], [1.597, 8.223, 11.782], [10.365, 2.136, 10.726], [10.174, 3.996, 5.247], [5.913, 2.595, 11.187], [6.128, 1.006, 5.725], [5.927, 1.2, 10.362], [4.032, 7.667, 8.348], [0.287, 7.834, 7.563], [8.171, 8.088, 7.912], [5.379, 2.465, 12.637], [9.475, 1.37, 5.638], [5.433, 10.312, 6.619], [3.705, 4.248, 9.597], [9.646, 8.75, 9.927], [8.793, 0.296, 11.58], [9.619, 8.668, 8.312], [2.504, 10.096, 6.881], [2.319, 4.42, 5.625], [2.261, 8.677, 6.078], [0.765, 8.012, 6.018], [6.747, 6.801, 9.948], [1.303, 0.606, 6.508], [10.314, 9.224, 5.408], [8.963, 8.272, 12.438], [5.412, 8.695, 6.302], [7.575, 3.194, 5.549], [5.609, 6.218, 10.96], [4.473, 8.894, 11.928], [4.993, 3.391, 10.103], [9.608, 6.775, 12.664], [8.805, 1.698, 10.72], [10.351, 4.409, 9.818], [4.936, 7.294, 7.044], [8.906, 4.836, 14.695], [0.785, 3.53, 10.8], [6.409, 2.52, 7.851], [6.594, 1.3, 8.912], [6.242, 6.45, 7.491], [2.323, 3.612, 10.202], [8.523, 5.543, 8.471], [9.584, 9.392, 11.426], [10.264, 0.127, 6.292], [8.189, 1.332, 9.277], [0.841, 3.933, 12.324], [2.944, 8.603, 12.71], [7.801, 4.241, 13.687], [5.255, 10.07, 12.602], [9.132, 2.937, 5.955], [0.816, 5.0, 5.879], [6.099, 10.469, 8.102], [0.722, 6.988, 12.355], [6.217, 2.586, 6.226], [9.75, 4.507, 8.344], [5.217, 4.177, 14.499], [9.269, 3.171, 7.559], [0.504, 5.069, 7.477], [4.152, 6.164, 6.168], [0.719, 6.55, 5.315], [4.179, 9.33, 10.407], [3.755, 4.588, 6.398], [8.932, 5.629, 11.819], [2.544, 9.824, 8.473], [3.454, 4.271, 7.962], [0.661, 9.551, 11.838], [7.463, 6.754, 8.484], [6.285, 5.073, 11.931], [7.681, 2.909, 11.27], [3.888, 0.28, 6.478], [4.923, 3.544, 5.9], [3.204, 8.636, 9.338], [9.679, 10.195, 7.755], [2.515, 0.062, 14.693], [2.581, 1.986, 20.574], [10.356, 1.978, 20.769], [3.986, 7.228, 21.064], [2.614, 0.229, 22.525], [7.865, 0.23, 22.526], [10.308, 3.538, 16.852], [3.812, 7.024, 14.706], [10.349, 5.475, 20.773], [7.859, 3.729, 22.54], [1.27, 7.643, 15.105], [6.614, 4.15, 18.393], [3.363, 1.552, 16.669], [3.596, 8.955, 16.855], [9.232, 3.725, 21.064], [2.609, 3.727, 22.535], [0.175, 0.223, 22.584], [1.225, 7.514, 18.3], [2.573, 5.472, 20.577], [6.546, 6.866, 18.714], [7.823, 5.472, 20.579], [8.122, 5.608, 18.165], [7.832, 1.988, 20.579], [10.356, 8.973, 20.765], [6.349, 9.229, 17.21], [3.678, 6.963, 18.978], [1.323, 1.977, 22.157], [7.862, 7.226, 22.53], [1.287, 3.564, 18.317], [5.421, 7.232, 22.594], [6.241, 7.574, 15.679], [10.245, 0.386, 17.394], [3.142, 5.228, 17.036], [9.147, 3.855, 18.833], [3.985, 3.729, 21.064], [6.574, 1.981, 22.161], [5.102, 8.977, 20.772], [5.475, 1.252, 14.916], [2.355, 4.415, 14.501], [9.462, 6.343, 14.292], [0.869, 1.786, 16.27], [3.866, 3.759, 18.989], [3.82, 0.223, 18.897], [0.171, 7.226, 22.589], [5.044, 5.516, 18.388], [5.425, 0.229, 22.587], [9.237, 7.224, 21.061], [5.418, 3.729, 22.593], [7.827, 8.724, 18.384], [3.991, 0.231, 21.06], [2.61, 7.226, 22.532], [6.569, 5.478, 22.164], [5.106, 1.982, 20.771], [7.607, 2.317, 18.504], [5.099, 5.48, 20.778], [2.381, 9.219, 18.45], [2.58, 8.976, 20.576], [1.885, 5.598, 18.527], [10.444, 7.596, 16.62], [8.792, 0.212, 18.932], [1.322, 8.973, 22.156], [1.174, 9.466, 16.726], [7.832, 8.976, 20.577], [2.675, 2.084, 18.481], [0.168, 3.724, 22.59], [9.242, 0.225, 21.059], [6.572, 8.978, 22.158], [1.24, 0.476, 18.752], [5.41, 5.974, 16.496], [1.318, 5.473, 22.161], [9.167, 7.227, 18.962], [5.016, 0.226, 16.67], [8.085, 7.169, 16.683], [5.337, -0.024, 14.011], [0.188, 5.596, 17.211], [3.809, 5.253, 15.221], [5.395, 2.607, 14.112], [2.783, 8.772, 15.096], [9.228, 9.241, 16.914], [6.125, 1.398, 17.766], [6.628, 6.541, 14.172], [5.145, 7.431, 11.92], [2.097, 7.88, 10.273], [2.192, 1.188, 15.706], [8.48, 4.612, 16.267], [5.076, 9.273, 14.989], [6.391, 5.108, 13.617], [7.875, 4.54, 12.043], [10.298, 3.931, 14.775], [8.972, 1.988, 17.044], [1.035, 4.081, 13.771]]}, "run_times": ["melt and quench of 2 cells with the learned potential PET-MAD, 64 runs (163 atoms): 3,108 to 7,064 s each on 4 vCPUs (AMD EPYC).", "r²SCAN relaxation, 128 runs (163 atoms): 104 to 1,560 s each on 16 vCPUs (AMD EPYC, Intel Xeon).", "HSE06 single point, 4 runs (163 atoms): 369 to 661 s each on 16 vCPUs (AMD EPYC, Intel Xeon)."]}